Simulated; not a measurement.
{"material": "amorphous Zr₅₇Mg₄₃ oxide", "family": "amorphous high-κ oxides", "design": {"base": "Zr", "second": "Mg", "second_percent": 43, "third": null, "third_percent": 0, "fourth": null, "fourth_percent": 0, "nitrogen": 0}, "nominal_atomic_percent": {"Mg": 16.73, "O": 61.09, "Zr": 22.18}, "method": "One cell of this glass, which learned potentials quenched from the melt and DFT then relaxed. One cell's values scatter about the glass's. Springs kept the hot anions from pairing. So fast a quench leaves more disorder than a real glass has, and the composition may really crystallise or unmix. VASP then calculated the cells in r²SCAN+rVV10 at one k-point, without spin. A learned potential proposes how the ions follow a strain or a field, and directions in which it slides are pinned. That can leave one cell's modulus a fifth too high. The moduli are Voigt's averages, an upper bound. Neighbours are counted within 1.32 times the cation's usual distance to its three nearest anions, and their means are over the cations. The mean bond length averages each kind of bond's median. The formation energy is from the elements' crystals and molecules, with no correction. The electrons' responses are plain r²SCAN's. The spectrum is of independent electrons on a finer mesh, with the empty bands raised by HSE06's shift. Tauc's line is fitted where α is 30,000 to 200,000 per cm, and no gap is given where it ends well below the cells' lowest transitions. The index is at 633 nm, from ε∞ in a finite field, with that spectrum's dispersion.", "check_against_measurements": {"summary": "Against measurements on dense films and bulk glasses of oxides and oxynitrides, this method's mean error, and its root-mean-square error in a change, were: density 1% low and 5% (45 cases); Young's modulus 18% low and 21% (29 cases); index 1% high and 3% (34 cases); dielectric constant κ 3% low and 37% (76 cases); Tauc gap 13% low and 23% (31 cases, and 1 with no value). Over amorphous materials of all sorts, they were 1% high and 2% for 50 bond lengths, and 1% high and 13% for 53 coordination numbers. No formation energy or thermal conductivity was compared.", "properties": {"density": {"bar": "met", "least_change_taken_as_resolved": "12%"}, "Young's modulus": {"bar": "missed, with an error in a change of 21% (23% among films), against a bar of 11% and 64% for predicting no change", "least_change_taken_as_resolved": "26%"}, "refractive index": {"bar": "missed, with an error in a change of 4.1% among films, against a bar of 3.5% and 19% for predicting no change", "least_change_taken_as_resolved": "7%"}, "dielectric constant κ": {"bar": "missed, with an error in a change of 37% (45% among films), against a bar of 15% and 90% for predicting no change", "least_change_taken_as_resolved": "57%"}, "Tauc gap": {"bar": "missed, with an error in a change of 23%, against a bar of 9% and 39% for predicting no change", "least_change_taken_as_resolved": "26%"}, "mean bond length": {"bar": "missed, with an error in a change of 2.7% among films, against a bar of 2% and 22% for predicting no change", "least_change_taken_as_resolved": "4%"}, "mean coordination number": {"bar": "missed, with an error in a change of 13% (15% among films), against a bar of 10% and 69% for predicting no change", "least_change_taken_as_resolved": "17%"}}}, "known_limit": "In the comparison with measurements, five of nine films with much La or Zr had a calculated κ of 1.6 to 1.8 times the measured one, though two of LaLuO₃ had a third too little. So a rise in κ that comes from adding either may not be real.", "atoms_in_the_cell": {"Mg": 17, "O": 61, "Zr": 22}, "density_g_per_cm3": 4.599, "youngs_modulus_gpa": 135.22, "mean_coordination": 5.641, "mean_bond_length_angstrom": 2.084, "formation_energy_ev_per_atom": -3.413, "static_dielectric_constant": 17.01, "refractive_index": 1.995, "tauc_gap_ev": 5.417, "bulk_modulus_gpa": 105.974, "shear_modulus_gpa": 52.519, "electronic_dielectric_constant": 3.862, "hse06_gap_between_levels_at_gamma_ev": 5.454, "failures": [], "structure_from_the_learned_potential": {"cubic_cell_side_angstrom": 10.714, "positions_angstrom": {"Mg": [[2.169, 4.268, 9.49], [8.082, 8.746, 5.202], [2.583, 9.437, 5.116], [3.444, 1.194, 3.817], [6.347, 9.696, 2.508], [7.239, 6.163, 2.79], [8.228, 4.059, 0.731], [2.723, 2.23, 0.784], [1.91, 7.36, 10.058], [7.865, 8.743, 8.04], [10.474, 2.574, 9.687], [3.638, 4.502, 6.284], [9.401, 0.67, 1.79], [9.297, 3.442, 3.627], [6.288, 5.873, 7.684], [7.903, 3.594, 8.471], [1.594, 9.903, 1.948]], "O": [[5.326, 6.443, 3.088], [1.5, 7.816, 5.854], [2.445, 0.351, 0.629], [0.63, 6.748, 2.698], [9.543, 10.334, 5.408], [7.114, 9.895, 6.676], [1.309, 2.848, 8.278], [5.549, 4.045, 1.974], [4.205, 8.791, 6.167], [9.597, 4.503, 2.002], [4.773, 3.714, 4.804], [9.469, 2.426, 7.914], [9.355, 10.212, 8.113], [2.847, 5.982, 8.906], [7.365, 4.396, 6.686], [9.789, 5.29, 7.41], [5.314, 0.53, 3.452], [9.41, 1.242, 10.654], [9.278, 7.441, 0.213], [5.25, 0.895, 0.0], [3.744, 0.682, 5.677], [4.53, 6.21, 6.831], [10.333, 1.82, 2.99], [9.182, 7.852, 6.635], [6.008, 4.361, 9.019], [3.865, 3.392, 10.314], [3.376, 5.599, 1.339], [1.172, 3.273, 0.309], [5.096, 9.129, 1.089], [0.564, 7.737, 8.56], [1.862, 0.001, 3.727], [3.348, 5.931, 4.584], [7.546, 8.111, 1.984], [3.714, 2.465, 2.431], [0.727, 5.84, 10.474], [7.696, 6.888, 8.846], [4.0, 2.94, 7.424], [3.162, 8.688, 8.941], [2.438, 8.47, 0.848], [3.56, 8.445, 3.588], [7.148, 5.67, 0.81], [3.705, 0.709, 8.718], [8.897, 7.301, 4.026], [7.388, 2.543, 3.241], [9.225, 4.324, 9.806], [6.827, 6.953, 5.946], [7.006, 1.644, 8.465], [10.355, 9.693, 2.193], [5.134, 6.938, 10.561], [9.426, 2.347, 5.448], [7.124, 9.455, 9.739], [10.307, 4.852, 4.907], [6.92, 2.693, 0.22], [7.77, 4.875, 4.167], [7.433, 0.35, 1.597], [1.802, 4.386, 3.251], [1.725, 4.995, 6.412], [1.367, 10.492, 6.594], [1.407, 2.301, 5.589], [6.294, 8.968, 4.327], [6.725, 1.491, 5.805]], "Zr": [[1.308, 6.003, 4.649], [6.694, 3.351, 5.012], [5.252, 4.97, 0.148], [0.231, 0.922, 4.597], [7.553, 0.675, 10.258], [7.049, 7.682, 0.053], [0.739, 4.849, 1.554], [5.567, 10.501, 5.479], [5.926, 1.982, 1.963], [3.88, 4.524, 3.079], [0.079, 3.595, 6.653], [3.808, 10.047, 10.369], [5.086, 2.336, 9.046], [9.77, 6.227, 9.286], [8.641, 5.947, 5.745], [2.56, 1.439, 7.205], [2.936, 7.328, 7.497], [9.676, 7.862, 2.196], [5.017, 7.305, 4.984], [8.482, 0.934, 6.827], [3.974, 7.599, 1.848], [10.712, 9.06, 7.144]]}}, "structure_relaxed_by_dft": {"cubic_cell_side_angstrom": 10.704, "positions_angstrom": {"Mg": [[2.14, 4.279, 9.479], [8.102, 8.769, 5.249], [2.577, 9.443, 5.135], [3.445, 1.114, 3.735], [6.362, 9.659, 2.521], [7.057, 5.902, 2.628], [8.261, 4.022, 0.686], [2.708, 2.234, 0.788], [1.944, 7.325, 10.059], [7.817, 8.74, 8.06], [10.473, 2.566, 9.674], [3.638, 4.497, 6.264], [9.389, 0.665, 1.791], [9.306, 3.478, 3.61], [6.29, 5.849, 7.655], [7.888, 3.584, 8.469], [1.538, 9.889, 1.922]], "O": [[5.257, 6.417, 3.081], [1.479, 7.83, 5.864], [2.446, 0.356, 0.643], [0.689, 6.754, 2.658], [9.536, 10.336, 5.435], [7.094, 9.902, 6.694], [1.316, 2.853, 8.268], [5.534, 4.091, 1.924], [4.195, 8.759, 6.187], [9.57, 4.589, 1.99], [4.821, 3.78, 4.781], [9.466, 2.432, 7.903], [9.327, 10.228, 8.155], [2.955, 5.954, 8.941], [7.389, 4.396, 6.688], [9.813, 5.319, 7.393], [5.344, 0.537, 3.436], [9.407, 1.25, 10.649], [9.261, 7.422, 0.222], [5.265, 0.892, 10.684], [3.71, 0.646, 5.623], [4.541, 6.189, 6.796], [10.318, 1.836, 2.977], [9.147, 7.872, 6.75], [5.972, 4.334, 8.985], [3.828, 3.367, 10.279], [3.289, 5.589, 1.334], [1.156, 3.27, 0.324], [5.064, 9.152, 1.144], [0.611, 7.715, 8.555], [1.818, 10.693, 3.709], [3.306, 5.956, 4.569], [7.523, 7.933, 2.067], [3.734, 2.465, 2.421], [0.748, 5.807, 10.42], [7.652, 6.866, 8.848], [4.026, 2.907, 7.356], [3.194, 8.657, 8.939], [2.42, 8.472, 0.841], [3.585, 8.485, 3.614], [7.116, 5.591, 0.669], [3.679, 0.702, 8.706], [9.153, 7.396, 4.192], [7.395, 2.603, 3.2], [9.242, 4.315, 9.765], [6.843, 6.959, 5.935], [6.998, 1.638, 8.448], [10.296, 9.657, 2.177], [5.099, 6.971, 10.639], [9.389, 2.362, 5.431], [7.089, 9.418, 9.763], [10.304, 4.829, 4.9], [6.953, 2.658, 0.214], [7.772, 4.94, 4.155], [7.435, 0.318, 1.596], [1.775, 4.361, 3.265], [1.734, 5.024, 6.43], [1.354, 10.501, 6.599], [1.388, 2.308, 5.586], [6.318, 8.964, 4.344], [6.726, 1.495, 5.764]], "Zr": [[1.277, 6.04, 4.654], [6.73, 3.374, 5.017], [5.161, 4.985, 0.083], [0.216, 0.941, 4.596], [7.558, 0.656, 10.241], [7.059, 7.639, 0.073], [0.764, 4.857, 1.554], [5.56, 10.501, 5.465], [5.934, 1.99, 1.948], [3.848, 4.525, 3.076], [0.074, 3.605, 6.643], [3.812, 10.037, 10.366], [5.071, 2.323, 9.017], [9.769, 6.235, 9.273], [8.67, 5.998, 5.744], [2.554, 1.442, 7.18], [2.94, 7.303, 7.492], [9.656, 7.81, 2.25], [5.021, 7.303, 4.98], [8.461, 0.944, 6.829], [3.935, 7.611, 1.865], [10.697, 9.074, 7.184]]}}, "run_times": ["melt and quench on the learned potential PET-MAD-S 1.6 (with VASP's single points, to correct its pressure), 6 runs (98 to 100 atoms): 8,895 to 13,829 s each on 4 vCPUs (AMD EPYC).", "r²SCAN+rVV10 relaxation in VASP, 6 runs (98 to 100 atoms): 298 to 474 s each on 16 vCPUs (AMD EPYC, Intel Xeon).", "r²SCAN response to a field in VASP, 4 runs (98 to 100 atoms): 717 to 1,992 s each on 16 vCPUs (AMD EPYC, Intel Xeon).", "r²SCAN+rVV10 force constants in VASP, 4 runs (98 to 100 atoms): 349 to 660 s each on 16 vCPUs (AMD EPYC, Intel Xeon).", "r²SCAN+rVV10 elastic constants in VASP, 6 runs (98 to 100 atoms): 895 to 1,133 s each on 16 vCPUs (AMD EPYC).", "HSE06 levels in VASP, 4 runs (98 to 100 atoms): 151 to 298 s each on 16 vCPUs (AMD EPYC, Intel Xeon).", "r²SCAN optical spectrum in VASP, 4 runs (98 to 100 atoms): 673 to 808 s each on 16 vCPUs (AMD EPYC)."]}